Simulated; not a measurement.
{"formula": "LaPdZnGe2", "space_group": "I-4m2", "property": "orbital make-up of the electronic states", "method": {"name": "r²SCAN, with Löwdin's projections of the states", "program": "our DFT code", "known_error": "In our tests on 61 crystals, our DFT code and VASP agreed within 0.05 eV on a centre and 1 point on a share nine times in ten, but another choice of orbitals often changes a share by 10 to 60% of itself, and typically moves a centre by 0.1 eV, or by 0.3 for an early metal's d and 0.7 for a metal's p."}, "notes": ["Our DFT code projects the states on free atoms' orbitals, made orthogonal by Löwdin's method, and our own script averages over energy, so counts and shares are approximate.", "A shell's centre is the mean energy of the middle 80% of its filled states, over all its element's atoms, and its marks are the means around their 10% and 90% points. Its count includes its share of the bonds, so a formally empty shell has one too.", "In our tests against measurement (in arXiv:1505.05245 and arXiv:2007.11150), r²SCAN put the d states of Zn and Cd 1.6 to 3.2 eV too high.", "Energies are from the Fermi level, and states are counted down to −12 eV, or −17 for La 5d, Zn 3d, Ge 4s and Ge 4p. A shell may have gaps between its marks, so its centre is a mean and needn't be a level. Weight in a distant band can pull a mark far out, and the centre too.", "Densities of states are of both spins, and are converged to about 5%, except beside narrow peaks and in dips. Those at the Fermi level are averaged over about 0.1 eV, so beside a steep edge they take in its tail.", "The rest of the states lies in shells that aren't named, such as most elements' outer s, or in no orbital, as between the atoms. Most metals' empty p shells aren't projected on, so their neighbours' counts and shares take in part of that weight.", "The d shell of La is wide enough to take in part of the neighbours' states, so its weight in the filled states and at the Fermi level can be too high.", "The f shell of La is empty in the free atom, so its count is mixed in from other states, and its weight in the filled states and at the Fermi level depends much on the projection."], "values": {"filled_shells": {"La 5d": {"electrons_per_atom": 2.2, "centre_eV": -2.65, "lower_mark_eV": -8.3, "upper_mark_eV": -0.5}, "La 4f": {"electrons_per_atom": 0.2, "centre_eV": -1.92, "lower_mark_eV": -5.7, "upper_mark_eV": -0.3}, "Pd 4d": {"electrons_per_atom": 9.3, "centre_eV": -3.43, "lower_mark_eV": -4.8, "upper_mark_eV": -1.7}, "Zn 3d": {"electrons_per_atom": 9.9, "centre_eV": -7.77, "lower_mark_eV": -8.1, "upper_mark_eV": -7.4}, "Ge 4s": {"electrons_per_atom": 1.4, "centre_eV": -9.06, "lower_mark_eV": -10.7, "upper_mark_eV": -3.4}, "Ge 4p": {"electrons_per_atom": 3.1, "centre_eV": -3.21, "lower_mark_eV": -6.7, "upper_mark_eV": -0.9}}, "states_at_the_fermi_level_per_eV_per_atom": 0.24, "mean_states_per_eV_per_atom_in_ranges_from_the_fermi_level": {"−1.5 to 0 eV": 0.46, "−0.3 to 0 eV": 0.27, "0 to 0.3 eV": 0.22, "0 to 1.5 eV": 0.35}, "shares_at_the_fermi_level_percent": {"Ge 4p": 36, "La 5d": 33, "Pd 4d": 14, "La 4f": 6, "Ge 4s": 3, "Zn 3d": 1, "the rest": 8}, "states_at_the_fermi_level_per_eV_per_atom_of_its_element": {"La 5d": 0.39, "La 4f": 0.066, "Pd 4d": 0.17, "Zn 3d": 0.009, "Ge 4s": 0.018, "Ge 4p": 0.21}}, "structure": {"cell": {"a": 4.264, "c": 10.636}, "sites": [["La", "2a", 0, 0, 0], ["Pd", "2c", 0, 0.5, 0.25], ["Zn", "2d", 0, 0.5, 0.75], ["Ge", "4e", 0, 0, 0.3814]], "relaxed_in": "r²SCAN", "starting_structure": "a calculated one from the Alexandria database"}, "ground_state": {"method": "r²SCAN", "program": "our DFT code", "energy_above_hull_meV_per_atom": 0, "magnetic_order": "none"}, "notes_on_the_results": {"notes": ["Within 1.5 eV of the Fermi level the density of states, per eV and atom and averaged over about 0.1 eV, is highest (0.85) at the lower end of that range. Within 1.5 eV of the Fermi level it is lowest (0.16) at +0.45 eV."]}, "run_times": {"this_property": ["Our DFT code, r²SCAN single point with density of states (5 atoms, 9×9×9 k-mesh, 17×17×17 k-mesh for the density of states): 70 s on 4 vCPUs (AMD EPYC)."]}}